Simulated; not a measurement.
{"formula": "LaCu2Si2", "space_group": "I4/mmm", "property": "phonon spectrum", "method": {"name": "harmonic phonons by finite displacements in r²SCAN", "program": "The DFT code for the forces and phonopy 4.13 for the interpolation, with our own scripts for the force constants and sums", "known_error": "In our tests on crystals that r²SCAN makes metals without moments, the entropy at 298 K was typically 2% from the measured one and at worst 13% too low (13 crystals), the highest optical frequency at Γ, without any longitudinal shift, typically 4% and at worst 14% (14), and the zone's boundary wasn't tested."}, "notes": ["The force constants are from frozen waves at 10 distinct wavevectors, on a superlattice that is at least 11 Å across.", "The electrons are smeared by 0.15 eV, which weakens any anomaly that comes from the Fermi surface.", "The sums over the modes are given whether or not the crystal survives to each temperature, and leave out anharmonicity, thermal expansion and the electrons' part.", "The k-points can move a metal's low modes far: in our tests a denser mesh raised one by half in one metal, and made a large imaginary one real in another.", "An instability that the Fermi surface causes between the calculated wavevectors could be missed, as could a weak one to a uniform strain.", "The Debye temperature is that of a Debye spectrum with the same mean frequency, and can lie far from the usual one, which rests on the sound waves.", "The dispersion's lines are in the reciprocal axes of the conventional cell, and run from Γ up to the wave that doubles the primitive cell. A point with * is interpolated, which is least sure for the lowest branches, and can make a real mode imaginary.", "Wavevectors q are in the reciprocal axes of the conventional cell."], "caution": "The crystal's structure or ground state is in some doubt; see the notes after the results.", "structure": {"cell": {"a": 4.153, "c": 9.875}, "sites": [["La", "2a", 0, 0, 0], ["Cu", "4d", 0, 0.5, 0.25], ["Si", "4e", 0, 0, 0.3765]], "relaxed_in": "r²SCAN", "starting_structure": "a calculated one from the Materials Project"}, "values": {"has_imaginary_modes": false, "highest_frequency_cm-1": 369, "optical_frequencies_at_gamma_cm-1": [93, 93, 143, 143, 144, 148, 255, 273, 273, 305, 305, 369], "frequencies_at_zone_boundary_cm-1": {"q = (0, 0, 1)": [78, 78, 109, 109, 109, 116, 116, 156, 161, 274, 281, 281, 292, 292, 345], "q = (1/2, 1/2, 0)": [84, 127, 130, 130, 131, 138, 143, 148, 148, 262, 294, 301, 306, 325, 366], "q = (1/2, 0, 1/2)": [92, 94, 97, 116, 129, 133, 149, 152, 162, 262, 289, 292, 299, 313, 352]}, "dispersion_cm-1": {"(ζ, 0, 0)": {"ζ = 0": [0, 0, 0, 93, 93, 143, 143, 144, 148, 255, 273, 273, 305, 305, 369], "ζ = 1/4*": [60, 71, 91, 105, 111, 137, 142, 142, 151, 254, 279, 283, 298, 311, 366], "ζ = 1/2": [90, 93, 98, 127, 128, 133, 144, 155, 159, 260, 289, 291, 296, 315, 359], "ζ = 3/4*": [83, 89, 107, 116, 119, 119, 142, 158, 159, 268, 285, 294, 294, 297, 349], "ζ = 1": [78, 78, 109, 109, 109, 116, 116, 156, 161, 274, 281, 281, 292, 292, 345]}, "(ζ, ζ, 0)": {"ζ = 0": [0, 0, 0, 93, 93, 143, 143, 144, 148, 255, 273, 273, 305, 305, 369], "ζ = 1/8*": [49, 51, 75, 96, 104, 140, 141, 141, 151, 253, 276, 278, 304, 306, 368], "ζ = 1/4": [89, 92, 95, 120, 126, 136, 139, 142, 152, 254, 284, 289, 306, 307, 365], "ζ = 3/8*": [88, 117, 120, 123, 138, 138, 143, 147, 148, 258, 291, 299, 306, 318, 365], "ζ = 1/2": [84, 127, 130, 130, 131, 138, 143, 148, 148, 262, 294, 301, 306, 325, 366]}, "(0, 0, ζ)": {"ζ = 0": [0, 0, 0, 93, 93, 143, 143, 144, 148, 255, 273, 273, 305, 305, 369], "ζ = 1/4*": [32, 32, 46, 93, 93, 141, 141, 147, 151, 256, 275, 275, 304, 304, 368], "ζ = 1/2": [60, 60, 82, 93, 93, 136, 136, 153, 156, 260, 278, 278, 301, 301, 362], "ζ = 3/4*": [75, 75, 98, 98, 103, 126, 126, 156, 160, 268, 280, 280, 295, 295, 351], "ζ = 1": [78, 78, 109, 109, 109, 116, 116, 156, 161, 274, 281, 281, 292, 292, 345]}}, "density_of_states": {"bin_width_cm-1": 20, "percent_of_modes": [0, 0, 1, 3, 10, 8, 18, 19, 0, 0, 0, 0, 3, 5, 16, 9, 0, 3, 3]}, "mean_frequency_cm-1": 194, "mean_frequency_by_element_cm-1": {"La": 124, "Cu": 139, "Si": 284}, "debye_temperature_of_the_mean_frequency_K": 373, "widest_gap_cm-1": 91, "branch_groups": [{"branches": 9, "range_cm-1": [0, 162], "kinetic_energy_percent": {"Cu": 61, "La": 33}}, {"branches": 5, "range_cm-1": [253, 325], "kinetic_energy_percent": {"Si": 89}}, {"branches": 1, "range_cm-1": [345, 369], "kinetic_energy_percent": {"Si": 97}}], "zero_point_energy_meV_per_atom": 36.1, "vibrational_free_energy_meV_per_atom": {"50 K": 36, "100 K": 33, "200 K": 16, "298 K": -11, "600 K": -135, "1000 K": -359}, "vibrational_entropy_J_per_K_mol_atoms": {"50 K": 2.5, "100 K": 9.5, "200 K": 21.8, "298 K": 30.6, "600 K": 47.2, "1000 K": 59.8}, "isochoric_heat_capacity_J_per_K_mol_atoms": {"50 K": 6.1, "100 K": 14.1, "200 K": 20.8, "298 K": 22.9, "600 K": 24.4, "1000 K": 24.7}, "isochoric_specific_heat_at_298_K_J_per_g_K": 0.355, "mean_on_site_force_constant_N_per_m": {"La": 135, "Cu": 83, "Si": 141}, "rms_displacement_along_one_axis_at_298_K_Å": {"La": 0.068, "Cu": 0.091, "Si": 0.076}, "rms_displacement_along_one_axis_at_0_K_Å": {"La": 0.033, "Cu": 0.046, "Si": 0.049}, "rms_displacement_by_axis_at_298_K_Å": {"La": {"c": 0.076, "perpendicular to c": 0.063}, "Cu": {"c": 0.079, "perpendicular to c": 0.096}, "Si": {"c": 0.075, "perpendicular to c": 0.077}}}, "measured": ["Measured: Debye temperature 410 K (polycrystal, calorimetric, low-temperature specific heat by thermal relaxation)."], "ground_state": {"method": "r²SCAN", "program": "dft", "energy_above_hull_meV_per_atom": 0, "magnetic_order": "none"}, "notes_on_the_results": {"notes": ["The zone's boundary is listed only where a wave doubles the cell. The softest mode there has 66% of its kinetic energy on Cu, 19% on Si and 15% on La, and moves the atoms mostly perpendicular to c. Cu moves furthest.", "The remaining notes are on the crystal's structure and ground state.", "Learned potentials relaxed some other structures of this formula and put them higher, and DFT didn't calculate them, so one may still be lower."]}, "run_times": {"this_property": ["r²SCAN single point (5 atoms, 1,152 k-points): 7 s on 4 vCPUs (AMD EPYC).", "r²SCAN single point, 35 runs: from 11 s (5 atoms, 1,152 k-points) to 75 s (20 atoms, 288 k-points) on 16 vCPUs (AMD EPYC), summing to 26 min.", "phonopy, phonon spectrum and thermal properties from given force constants (5 atoms): 1 s on 4 vCPUs (AMD EPYC).", "phonopy, phonon density of states from given force constants (5 atoms): 1 s on 4 vCPUs (AMD EPYC).", "phonopy, phonon dispersion from given force constants (5 atoms): 1 s on 4 vCPUs (AMD EPYC).", "Together these used 6.9 vCPU-hours."]}}